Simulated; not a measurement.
{"formula": "LaNiGa6", "space_group": "P4/mmm", "property": "orbital make-up of the electronic states", "method": {"name": "r²SCAN, with Löwdin's projections of the states", "program": "our DFT code", "known_error": "In our tests on 61 crystals, our DFT code and VASP agreed within 0.05 eV on a centre and 1 point on a share nine times in ten, but another choice of orbitals often changes a share by 10 to 60% of itself, and typically moves a centre by 0.1 eV, or by 0.3 for an early metal's d and 0.7 for a metal's p."}, "notes": ["Our DFT code projects the states on free atoms' orbitals, made orthogonal by Löwdin's method, and our own script averages over energy, so counts and shares are approximate.", "A shell's centre is the mean energy of the middle 80% of its filled states, over all its element's atoms, and its marks are the means around their 10% and 90% points. Its count includes its share of the bonds, so a formally empty shell has one too.", "Energies are from the Fermi level, and states are counted down to −12 eV, or −17 for La 5d, Ga 4s and Ga 4p. A shell may have gaps between its marks, so its centre is a mean and needn't be a level. Weight in a distant band can pull a mark far out, and the centre too.", "Densities of states are of both spins, and are converged to about 5%, except beside narrow peaks and in dips. Those at the Fermi level are averaged over about 0.1 eV, so beside a steep edge they take in its tail.", "The rest of the states lies in shells that aren't named, such as most elements' outer s, or in no orbital, as between the atoms. Most metals' empty p shells aren't projected on, so their neighbours' counts and shares take in part of that weight.", "The d shell of La is wide enough to take in part of the neighbours' states, so its weight in the filled states and at the Fermi level can be too high.", "The f shell of La is empty in the free atom, so its count is mixed in from other states, and its weight in the filled states and at the Fermi level depends much on the projection."], "structure": {"cell": {"a": 4.27, "c": 7.884}, "sites": [["La", "1a", 0, 0, 0], ["Ni", "1b", 0, 0, 0.5], ["Ga", "2h", 0.5, 0.5, 0.1535], ["Ga", "4i", 0, 0.5, 0.3377]], "relaxed_in": "r²SCAN", "starting_structure": "a calculated one from the Alexandria database"}, "values": {"filled_shells": {"La 5d": {"electrons_per_atom": 2.2, "centre_eV": -2.8, "lower_mark_eV": -7.7, "upper_mark_eV": -0.6}, "La 4f": {"electrons_per_atom": 0.2, "centre_eV": -1.44, "lower_mark_eV": -4.8, "upper_mark_eV": -0.1}, "Ni 3d": {"electrons_per_atom": 8.9, "centre_eV": -2.16, "lower_mark_eV": -3.4, "upper_mark_eV": -1.3}, "Ga 4s": {"electrons_per_atom": 1.0, "centre_eV": -6.95, "lower_mark_eV": -10.2, "upper_mark_eV": -2.7}, "Ga 4p": {"electrons_per_atom": 2.1, "centre_eV": -3.74, "lower_mark_eV": -8.6, "upper_mark_eV": -0.9}}, "states_at_the_fermi_level_per_eV_per_atom": 0.25, "mean_states_per_eV_per_atom_in_ranges_from_the_fermi_level": {"−1.5 to 0 eV": 0.4, "−0.3 to 0 eV": 0.29, "0 to 0.3 eV": 0.22, "0 to 1.5 eV": 0.35}, "shares_at_the_fermi_level_percent": {"Ga 4p": 49, "Ga 4s": 14, "La 5d": 14, "Ni 3d": 12, "La 4f": 7, "the rest": 4}, "states_at_the_fermi_level_per_eV_per_atom_of_its_element": {"La 5d": 0.29, "La 4f": 0.13, "Ni 3d": 0.23, "Ga 4s": 0.049, "Ga 4p": 0.17}}, "ground_state": {"method": "r²SCAN", "program": "our DFT code", "energy_above_hull_meV_per_atom": 0, "magnetic_order": "none"}, "notes_on_the_results": {"notes": ["Within 1.5 eV of the Fermi level the density of states, per eV and atom and averaged over about 0.1 eV, is highest (0.70) at the upper end of that range. Within 1.5 eV of the Fermi level it is lowest (0.20) at +0.60 eV."]}, "run_times": {"this_property": ["Our DFT code, r²SCAN single point with density of states (8 atoms, 320 k-points, 2,025-point k-mesh for the density of states): 12 s on 16 vCPUs (AMD EPYC)."]}}